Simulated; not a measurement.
{"formula": "V2RuGa", "space_group": "Immm", "property": "plasma frequency and Fermi velocity", "method": {"name": "r²SCAN", "program": "The DFT code and BoltzTraP2 26.3.1", "known_error": "In our tests on 28 metals, its plasma frequencies missed the measured ones by 13% in the median and were mostly too high, most of all in the magnets Fe and FeSn, at 1.7 and 2.6 times the measured."}, "notes": ["BoltzTraP2 interpolated the bands from 333 irreducible k-points. The sums over the Fermi surface are at 300 K, without spin–orbit coupling. The plasma frequency is Drude's, unscreened. All electrons are taken to have one mean free path λ, which isn't calculated. Correlations that make electrons heavier are left out.", "These are the figures of the magnetic order that is given, and can change much with that order."], "caution": "The crystal's structure or ground state is in some doubt; see the notes after the results.", "structure": {"cell": {"a": 3.064, "b": 4.115, "c": 8.557}, "sites": [["V", "4i", 0, 0, 0.239], ["Ru", "2b", 0, 0.5, 0.5], ["Ga", "2d", 0.5, 0, 0.5]], "relaxed_in": "r²SCAN", "starting_structure": "a calculated one from the Alexandria database"}, "values": {"plasma_frequency_eV": 3.6, "rms_fermi_velocity_1e5_m_per_s": 2.76, "resistivity_times_mean_free_path_1e-16_ohm_m2": 11.6, "lowest_plasma_frequency_eV": 2.19, "highest_plasma_frequency_eV": 4.13, "resistivity_times_mean_free_path_along_best_axis_1e-16_ohm_m2": 8.42, "resistivity_times_mean_free_path_along_worst_axis_1e-16_ohm_m2": 31.9}, "ground_state": {"method": "r²SCAN", "program": "dft", "energy_above_hull_meV_per_atom": 86, "magnetic_order": "antiferromagnetic"}, "notes_on_the_results": {"notes": ["The plasma frequency is 4.13 eV along b, 4.11 along a and 2.19 along c, with a root mean square of 3.60. On their own k-mesh, these sums have 0.88 states per eV and atom at the Fermi level.", "The resistivity times λ is 8.42 × 10⁻¹⁶ Ω m² along a, 9.14 along b and 31.9 along c, with a harmonic mean of 11.6.", "The remaining notes are on the crystal's structure and ground state.", "DFT often gives a metal weak moments that the real one lacks, so this one's may not be real."]}, "run_times": {"this_property": ["r²SCAN single point with band energies, 3 runs (8 atoms, 2,048 k-points, spin-polarised): from 15 s (bands at 138 k-points) to 24 s (bands at 320 k-points) on 16 vCPUs (AMD EPYC), summing to 59 s.", "BoltzTraP2, band interpolation and Boltzmann transport, 2 runs (8 atoms, 16 bands): 6 s (138 irreducible k-points) and 6 s (333 irreducible k-points) on 4 vCPUs (AMD EPYC).", "Together these used 17 vCPU-minutes."]}}